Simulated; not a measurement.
{"formula": "Mg5PdPb", "space_group": "P4/mmm", "property": "orbital make-up of the electronic states", "method": {"name": "r²SCAN, with Löwdin's projections of the states", "program": "our DFT code", "known_error": "In our tests on 61 crystals, our DFT code and VASP agreed within 0.05 eV on a centre and 1 point on a share nine times in ten, but another choice of orbitals often changes a share by 10 to 60% of itself, and typically moves a centre by 0.1 eV, or by 0.3 for an early metal's d and 0.7 for a metal's p."}, "notes": ["Our DFT code projects the states on free atoms' orbitals, made orthogonal by Löwdin's method, and our own script averages over energy, so counts and shares are approximate.", "A shell's centre is the mean energy of the middle 80% of its filled states, over all its element's atoms, and its marks are the means around their 10% and 90% points. Its count includes its share of the bonds, so a formally empty shell has one too.", "Energies are from the Fermi level, and states are counted down to −12 eV, or −17 for Pb 6s and Pb 6p. A shell may have gaps between its marks, so its centre is a mean and needn't be a level. Weight in a distant band can pull a mark far out, and the centre too.", "Densities of states are of both spins, and are converged to about 5%, except beside narrow peaks and in dips. Those at the Fermi level are averaged over about 0.1 eV, so beside a steep edge they take in its tail.", "These states are calculated without spin–orbit coupling, which would split Pb 6p."], "caution": "Some of these results are doubtful; see the notes after them.", "values": {"filled_shells": {"Pd 4d": {"electrons_per_atom": 9.7, "centre_eV": -3.41, "lower_mark_eV": -3.9, "upper_mark_eV": -2.7}, "Pb 6s": {"electrons_per_atom": 1.9, "centre_eV": -8.96, "lower_mark_eV": -10.0, "upper_mark_eV": -4.1}, "Pb 6p": {"electrons_per_atom": 4.4, "centre_eV": -2.57, "lower_mark_eV": -5.0, "upper_mark_eV": -0.7}}, "states_at_the_fermi_level_per_eV_per_atom": 0.25, "mean_states_per_eV_per_atom_in_ranges_from_the_fermi_level": {"−1.5 to 0 eV": 0.35, "−0.3 to 0 eV": 0.25, "0 to 0.3 eV": 0.25, "0 to 1.5 eV": 0.29}, "shares_at_the_fermi_level_percent": {"Pb 6p": 20, "Pd 4d": 4, "Pb 6s": 2, "the rest": 74}, "states_at_the_fermi_level_per_eV_per_atom_of_its_element": {"Pd 4d": 0.062, "Pb 6s": 0.031, "Pb 6p": 0.36}}, "structure": {"cell": {"a": 4.576, "c": 7.229}, "sites": [["Mg", "1a", 0, 0, 0], ["Mg", "4i", 0, 0.5, 0.2995], ["Pd", "1b", 0, 0, 0.5], ["Pb", "1c", 0.5, 0.5, 0]], "relaxed_in": "r²SCAN", "starting_structure": "a calculated one from the Alexandria database"}, "ground_state": {"method": "r²SCAN", "program": "our DFT code", "energy_above_hull_meV_per_atom": 8, "magnetic_order": "none"}, "notes_on_the_results": {"notes": ["Within 1.5 eV of the Fermi level the density of states, per eV and atom and averaged over about 0.1 eV, is highest (0.46) at the lower end of that range. Within 1.5 eV of the Fermi level it is lowest (0.22) at +0.45 eV.", "The rest of the states lies in shells that aren't named, such as most elements' outer s, or in no orbital, as between the atoms. At the Fermi level it is so large that the named shells are a poor description. Most metals' empty p shells aren't projected on, so their neighbours' counts and shares take in part of that weight."]}, "run_times": {"this_property": ["Our DFT code, r²SCAN single point with density of states (7 atoms, 320 k-points, 1,764-point k-mesh for the density of states): 61 s on 4 vCPUs (Intel Xeon)."]}}